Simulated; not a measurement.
{"formula": "MgHg3Se4", "space_group": "I-42m", "property": "quasiparticle band gap", "method": {"name": "G₀W₀ from HSE06, without phonons or spin–orbit coupling, but for the values that name the coupling", "program": "dft", "known_error": "In our tests on six crystals whose gaps in r²SCAN are too narrow to start from, G₀W₀ from HSE06 without spin–orbit coupling was 0.1 to 0.5 eV wider than the measured gap."}, "notes": ["For the gap with spin–orbit coupling, each band edge is moved as the coupling moves it in r²SCAN.", "The DFT code gives the quasiparticle levels, and our own scripts extrapolate them in plane waves and k-points and interpolate them onto a denser mesh of k-points."], "structure": {"cell": {"a": 6.089, "c": 12.171}, "sites": [["Mg", "2a", 0, 0, 0], ["Hg", "2b", 0, 0, 0.5], ["Hg", "4d", 0, 0.5, 0.25], ["Se", "8i", 0.2431, 0.2431, 0.1218]], "relaxed_in": "r²SCAN+rVV10", "starting_structure": "a calculated one from the Alexandria database"}, "values": {"band_gap_eV": 1.1, "gap_type": "direct", "valence_top_at": "Γ", "conduction_bottom_at": "Γ", "least_direct_gap_eV": 1.1, "numerical_error_eV": 0.08, "quasiparticle_weight_at_valence_top": 0.75, "quasiparticle_weight_at_conduction_bottom": 0.78, "gap_between_the_same_states_in_HSE06_eV": 0.78, "gap_between_the_same_states_with_bare_exchange_eV": 5.6, "band_gap_with_spin_orbit_eV": 1.01, "least_direct_gap_with_spin_orbit_eV": 1.01}, "ground_state": {"method": "r²SCAN+rVV10", "program": "dft", "energy_above_hull_meV_per_atom": 36, "band_gap_eV": 0.3, "band_gap_with_spin_orbit_eV": 0.21, "magnetic_order": "none"}, "notes_on_the_results": {"notes": ["On 75 k-points, with the screening and the empty bands cut off at 100 eV, G₀W₀'s gap is an unconverged 0.93 eV. Extrapolating the mesh, from 32 and 75 points, changes that by +0.07 eV. Extrapolating the basis, by runs with harder PAW files and cutoffs of up to 260 eV on a coarser mesh, and by a remainder that is fitted to higher cutoffs in small cells, changes it by +0.10 eV. The numerical error is about ±0.08 eV, mostly from the k-mesh.", "With the coupling, r²SCAN's least direct gap is 0.25 eV. Its bands are taken not to be inverted, since the states on the gap's two sides don't exchange their weights on the elements."]}, "run_times": {"this_property": ["G₀W₀@HSE06 quasiparticle energies with their ground state, 4 runs (8 atoms): from 33 s (4 k-points, 618 bands, 105 eV screening cutoff) to 64 s (4 k-points, 2,215 bands, 260 eV screening cutoff) on 16 vCPUs (Intel Xeon), summing to 3.1 min.", "G₀W₀@HSE06 quasiparticle energies with their ground state (8 atoms, 75 k-points, 579 bands, 100 eV screening cutoff): 44 s on 60 vCPUs (Intel Xeon).", "G₀W₀@HSE06 quasiparticle energies with their ground state (8 atoms, 4 k-points, 579 bands, 100 eV screening cutoff): 41 s on 4 vCPUs (Intel Xeon).", "r²SCAN+rVV10 single point with band energies (8 atoms, 5×5×5 k-mesh, bands at 11 k-points): 18 s on 4 vCPUs (Intel Xeon).", "r²SCAN single point, 2 runs (8 atoms): 8 s (75 k-points) and 12 s (200 k-points) on 4 vCPUs (AMD EPYC).", "r²SCAN single point with band energies, 3 runs (8 atoms, 5×5×5 k-mesh): from 8 s (bands at 3 k-points) to 18 s (bands at 70 k-points) on 4 vCPUs (AMD EPYC), summing to 35 s.", "r²SCAN+SOC single point with band energies (8 atoms, 75 k-points, with a search for the band edges over many further k-points): 24 s on 16 vCPUs (Intel Xeon).", "r²SCAN+SOC single point with band energies (8 atoms, 75 k-points, bands at 6 k-points): 45 s on 4 vCPUs (Intel Xeon).", "r²SCAN single point with band energies (8 atoms, 75 k-points, bands at 6 k-points): 14 s on 4 vCPUs (Intel Xeon).", "Together these used 1.9 vCPU-hours."]}}